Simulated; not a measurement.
{"film": "amorphous Zn₂SiO₄", "guest": "Rh", "charge": "0", "method": "Plane-wave PAW DFT in our DFT code, at Γ, in fixed periodic cells with one added atom of the guest. Many starts were proposed by a learned potential, and r²SCAN found every structure here, with a cutoff of 330 eV, coarse grids and a held total spin. Energies are single points at those structures, with a free spin and the program's search for lower electronic states, in r²SCAN, r²SCAN+rVV10 and PBEsol at 570 eV, and in HSE06 and DD-PBE0 at 510 eV. (The cutoffs are smooth, and the program's warnings quote their upper ends, 10% higher.) Another method may prefer another site, spin or path than r²SCAN's. DD-PBE0 is PBE0 with 1/ε∞ of exact exchange, here 0.32. A full shell with a wide gap was tested for a magnetic state only in r²SCAN. There is no spin–orbit coupling, and no thermal or zero-point term. A cell's highest filled and lowest empty Kohn–Sham levels are given where they lie at the guest, shifted for its images, which can put them outside the gap.", "cells": "The film is modelled by 5 periodic cells, with no surface, which were chosen from 8 for a low energy and a wide gap. They were quenched from the melt, with springs to keep hot anions from pairing: 5 by the learned potential NEP89, under 1 GPa, at a median of about 8 K/ps. The learned potential PET-MAD-S 1.6 then annealed each briefly and kept whichever of 320 or more local disturbances lowered it, and r²SCAN+rVV10 relaxed it to zero stress. This record uses 2 of them.", "check_against_measurements": "This film and charge haven't been checked. In the method's main check, which it missed, singly charged ions' barriers in SiO₂ and As₂Se₃ were about a quarter too low. Six looser comparisons were from 56% too low to 31% too high, and four disputed or doubtful measurements were missed by factors of 2 to 9.", "known_errors": "Cells' barriers scatter by a median 21% of their mean. A missed chain leaves a barrier too high, and a missed site too low. Searched twice as hard from another seed, 11 barriers under 2.8 eV moved by a mean of 7% (37% at worst). Higher ones are usually too high: 11 moved by a mean of 12% (39% at worst), mostly downwards. The RPA, at r²SCAN's structures, differed from 113 full shells' barriers by a mean of 4%, and VASP's r²SCAN from 14 barriers by 1%. In cells four times as large, 9 barriers at charge +1 moved by a mean of 1.4%, and 3 other saddles weren't found again. Real films have rarer and deeper traps, and other defects, than a few small cells do.", "film_alone": {"atoms_in_a_cell": {"O": 64, "Si": 16, "Zn": 32}, "density_g_per_cm3": 4.56, "r²SCAN_permittivity_at_Γ_as_a_median_of_three_cells": {"static": 9.92, "optical": 3.15}, "gap_at_Γ_eV": {"r²SCAN": 2.85, "r²SCAN+rVV10": 2.79, "PBEsol": 2.27, "HSE06": 4.15, "DD-PBE0": 5.62}}, "definitions": "A cell's barrier is the highest top on the lowest chain of hops found that takes the guest from its lowest site to a site at least 10 Å away, and counts from the lowest site. The search, in r²SCAN, pulled the guest from the low sites in many directions, ran elastic bands between some of them, converged the saddles that mattered, and relaxed to both sides of each. The other methods were run only at the first site and r²SCAN's one or two highest tops, so they can miss their own highest. It's that atom's own barrier, with no field and no other defect. The charge is the whole cell's, and the barrier has no correction for its images. The film's strain energy is that of its atoms as they stand, with the guest taken away, over the untouched film. Its lasting change compares the last site with the first, each emptied and relaxed. Two of the film's atoms count as bonded up to 0.33 Å over their covalent radii's sum, unless both are Si, Ge, B or P and they share two or more N, O or C neighbours. A bond is listed as broken or made only if their distance also changes by over 0.5 Å, and a metal's contacts with metals, Si or Ge aren't listed.", "this_charge's_mean_energy_over_the_stablest_at_mid-gap_eV": {"HSE06": 2.17}, "methods_spread_percent_of_r²SCAN's": 15, "methods_agree_on_the_cells'_order": true, "by_cell": {"cell 1": {"search": "5 paths that a learned potential proposed, 326 pulls and 12 bands met 164 sites and 44 converged saddles, in 11,695 force calls, of which the last 4,288 gained little or nothing.", "r²SCAN": {"lowest_site": {"film's_bonds_changed": "none", "neighbours_Å": "O 2.09, O 2.15, Zn 2.38, O 2.60", "guest's_Bader_charge_e": 0.27, "cell's_moment_μB": 1.0, "guest's_Hirshfeld_moment_μB": 0.89, "highest_filled_level": {"over_the_film's_valence_edge_eV": 1.64, "share_on_the_guest": 0.8}, "film's_strain_energy_eV": 0.78}, "highest_top": {"distance_from_the_lowest_site_Å": 6.2, "film's_bonds_changed_since_then": {"broken": {"Zn–O": 6}, "made": {"Zn–O": 4}}, "guest's_Bader_charge_e": 0.13, "cell's_moment_μB": 1.0, "guest's_Hirshfeld_moment_μB": 0.98, "highest_filled_level": {"over_the_film's_valence_edge_eV": 1.98, "share_on_the_guest": 0.69}, "film's_strain_energy_eV": 0.89}, "hops": [{"top_eV": 0.74, "neighbours_at_the_top_Å": "O 2.01, O 2.07, Zn 2.40, Zn 2.52", "next_site_eV": 0.51, "neighbours_there_Å": "O 2.09, O 2.10, O 2.16, Zn 2.34, Zn 2.42", "guest_moves_Å": 2.0, "film's_largest_move_Å": 1.1, "lesser_sites_passed": 1}, {"top_eV": 1.45, "neighbours_at_the_top_Å": "O 2.06, O 2.14, O 2.25, Zn 2.41, O 2.49, Zn 2.50, Zn 2.75", "next_site_eV": 0.37, "neighbours_there_Å": "O 1.92, O 2.07, Zn 2.41, Zn 2.51, Zn 3.23", "guest_moves_Å": 2.7, "film's_largest_move_Å": 1.1, "lesser_sites_passed": 2}, {"top_eV": 0.91, "neighbours_at_the_top_Å": "O 2.01, O 2.12, Zn 2.43, Zn 2.46", "next_site_eV": 0.57, "neighbours_there_Å": "O 2.11, O 2.14, O 2.27, Zn 2.44, Zn 3.10", "guest_moves_Å": 1.5, "film's_largest_move_Å": 1.3}, {"top_eV": 1.83, "next_site_eV": 0.56, "neighbours_there_Å": "O 2.06, O 2.07, O 2.11, O 2.15", "guest_moves_Å": 3.6, "film's_largest_move_Å": 1.4, "lesser_sites_passed": 7}, {"top_eV": 0.95, "neighbours_at_the_top_Å": "O 2.25, O 2.27, O 2.49, Zn 2.54, Zn 2.61, Zn 2.78", "next_site_eV": 0.72, "neighbours_there_Å": "O 2.15, O 2.18, O 2.23, Zn 2.43, Zn 2.55", "guest_moves_Å": 1.6, "film's_largest_move_Å": 1.0, "lesser_sites_passed": 1}, {"top_eV": 1.61, "neighbours_at_the_top_Å": "O 2.14, O 2.21, O 2.28, Zn 2.42, Zn 2.46, Zn 2.57", "next_site_eV": 1.47, "neighbours_there_Å": "O 2.01, O 2.10, Zn 2.46, O 2.48, Zn 2.49", "guest_moves_Å": 2.5, "film's_largest_move_Å": 1.3, "lesser_sites_passed": 3}], "film's_bonds_changed_at_the_end": {"broken": {"Zn–O": 9}, "made": {"Zn–O": 6}}, "lasting_change_in_the_film_eV": 0.58}}, "cell 2": {"search": "422 pulls and 16 bands met 193 sites and 39 converged saddles, in 15,587 force calls, of which the last 4,472 gained little or nothing.", "r²SCAN": {"lowest_site": {"film's_bonds_changed": {"broken": {"Zn–O": 19}, "made": {"Zn–O": 12}}, "neighbours_Å": "O 2.00, O 2.07, Zn 2.42, Zn 2.46", "guest's_Bader_charge_e": 0.25, "cell's_moment_μB": 1.0, "guest's_Hirshfeld_moment_μB": 0.89, "highest_filled_level": {"over_the_film's_valence_edge_eV": 1.43, "share_on_the_guest": 0.78}, "lowest_empty_level": {"over_the_film's_valence_edge_eV": 2.34, "share_on_the_guest": 0.8}, "film's_strain_energy_eV": 1.05, "atoms_within_3.6_Å_of_the_guest_xyz": "O -0.30 -1.69 -1.02; O 0.17 1.94 0.68; Zn -1.98 0.34 -1.35; Zn 1.70 0.92 -1.52; Si 0.80 1.74 2.18; O -0.25 0.80 3.00; Zn -1.72 2.51 0.70; O 0.93 -2.37 1.83; O 2.20 0.92 2.15; O -2.77 0.99 1.35; Zn -1.90 -0.12 2.67; O 2.47 -0.77 -2.07; Zn 2.46 -1.09 2.03; Zn 1.02 -1.95 -2.58; Si -1.15 -3.08 -0.89; O 3.46 -0.68 0.42; O 0.80 1.50 -3.16; O -3.48 -0.65 -0.65"}, "highest_top": {"distance_from_the_lowest_site_Å": 5.0, "film's_bonds_changed_since_then": {"broken": {"Zn–O": 18}, "made": {"Zn–O": 21}}, "neighbours_Å": "O 1.97, O 2.12, Zn 2.40, O 2.46, Zn 2.53, Zn 2.60", "guest's_Bader_charge_e": 0.21, "cell's_moment_μB": 1.0, "guest's_Hirshfeld_moment_μB": 0.83, "highest_filled_level": {"over_the_film's_valence_edge_eV": 1.31, "share_on_the_guest": 0.7}, "film's_strain_energy_eV": 3.17, "atoms_within_3.6_Å_of_the_guest_xyz": "O -0.39 0.65 1.82; O 1.55 -1.34 -0.56; Zn -0.73 -1.92 1.25; O -0.16 0.55 -2.39; Zn -2.08 -0.31 -1.40; Zn 0.94 2.00 -1.38; Zn 0.57 -1.37 -2.25; Si -0.31 2.26 1.53; O 0.86 2.62 0.42; Si 2.97 -1.38 0.23; O -2.29 -2.39 0.22; O -1.78 2.69 0.96; O -3.05 -0.11 1.52; O -1.23 -1.94 -2.55; O 3.07 -0.64 1.68; O 0.65 -3.26 1.28"}, "hops": [{"top_eV": 1.27, "top_is": "the highest point of a pull or a band, as no saddle converged", "neighbours_at_the_top_Å": "O 2.19, O 2.26, Zn 2.46, O 2.52, Zn 2.60, O 2.66", "next_site_eV": 0.26, "neighbours_there_Å": "O 2.05, O 2.12, O 2.46, Zn 2.62, Zn 2.91", "guest_moves_Å": 2.2, "film's_largest_move_Å": 1.5}, {"top_eV": 1.84, "next_site_eV": 1.19, "neighbours_there_Å": "O 2.09, O 2.17, Zn 2.33, O 2.55", "guest_moves_Å": 2.1, "film's_largest_move_Å": 3.4, "lesser_sites_passed": 3}, {"top_eV": 1.8, "top_is": "a site with next to no barrier beside it", "neighbours_at_the_top_Å": "O 2.12, O 2.15, Zn 2.33, Zn 2.58", "next_site_eV": 0.84, "neighbours_there_Å": "O 2.02, O 2.08, Zn 2.33", "guest_moves_Å": 0.2, "film's_largest_move_Å": 1.1, "lesser_sites_passed": 1}, {"top_eV": 2.0, "neighbours_at_the_top_Å": "O 2.25, O 2.38, O 2.49, O 2.55, Zn 2.72", "next_site_eV": 1.06, "neighbours_there_Å": "O 1.96, O 2.00, Zn 2.47, Zn 2.57, Zn 3.06", "guest_moves_Å": 3.4, "film's_largest_move_Å": 0.6, "lesser_sites_passed": 2}, {"neighbours_at_the_top_Å": "O 1.97, O 2.12, Zn 2.40, O 2.46, Zn 2.53, Zn 2.60", "next_site_eV": 1.29, "neighbours_there_Å": "O 2.07, O 2.09, O 2.21, Si 2.38, Zn 2.49, O 2.63", "guest_moves_Å": 5.0, "film's_largest_move_Å": 0.5, "lesser_sites_passed": 5}, {"top_eV": 2.22, "neighbours_at_the_top_Å": "O 2.05, O 2.16, Zn 2.36, O 2.40, Zn 2.63, O 2.66, Zn 2.70", "next_site_eV": 1.97, "neighbours_there_Å": "O 2.19, O 2.32, Zn 2.36, O 2.39, O 2.49, Zn 2.62", "guest_moves_Å": 5.0, "film's_largest_move_Å": 0.6, "lesser_sites_passed": 7}], "film's_bonds_changed_at_the_end": {"broken": {"Zn–O": 13}, "made": {"Zn–O": 17}}, "lasting_change_in_the_film_eV": 0.56}}}, "doubts": ["Some of these results are doubtful; see the notes after them."], "notes_on_the_results": {"doubts": ["In cell 1 the guest leaves the film damaged, so a lower way probably exists, which may be a collective one.", "In cell 2 the guest leaves the film damaged, so a lower way probably exists, which may be a collective one."]}, "run_times": ["further relaxations at one charge, in r²SCAN at the searches' cutoff, in our DFT code, 2 runs (113 atoms): 135 to 151 s each on one H100.", "a stretch of the search for hops, in r²SCAN at the searches' cutoff, in our DFT code, 3 runs (113 atoms): 866 to 3,854 s each on one H100.", "searches for saddles and their ends with a learned potential, and not DFT, 2 runs (113 atoms): 488 to 494 s each on one shared H100.", "saddles from proposed paths, in r²SCAN at the searches' cutoff, in our DFT code (113 atoms): 240 s on one H100.", "bands that could complete a lower chain, in r²SCAN at the searches' cutoff, in our DFT code, 2 runs (113 atoms): 55 to 99 s each on one H100.", "single points in r²SCAN, with the search for lower states, in our DFT code, 8 runs (112 to 113 atoms): 42 to 700 s each on 8 vCPUs (AMD EPYC 9755).", "single points in r²SCAN, then r²SCAN+rVV10, then PBEsol, with the search for lower states, in our DFT code, 5 runs (113 atoms): 180 to 339 s each on 8 vCPUs (AMD EPYC 9755).", "single points in HSE06, then DD-PBE0, with the search for lower states, in our DFT code, 5 runs (113 atoms): 27 to 41 s each on one H100.", "relaxations of the film with the guest taken out, in r²SCAN at the searches' cutoff, in our DFT code, 2 runs (112 atoms): 231 to 273 s each on 4 vCPUs (AMD EPYC 9755)."]}